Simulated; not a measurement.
{"formula": "Hf6PtSb2", "space_group": "P-62m", "property": "optical response and colour of a metal", "method": {"name": "r²SCAN", "program": "dft", "known_error": "In our tests on 21 metals, its reflectance near 633 nm missed the measured one by 4 percentage points in the median, but by 19 to 28 in copper, TiN and AuAl₂, and in an earlier test by 38 in VN."}, "notes": ["The spectrum is that of independent particles, without local fields or spin–orbit coupling. The free electrons' damping isn't calculated, but taken as 0.1 eV. The transitions between bands are smeared by 0.1 eV, and their lifetimes, which would smooth peaks and dips, are left out.", "A reflectance is a flat surface's at normal incidence, and the colour is that of its mirror reflection in daylight. They and ε are means over polarisations. The film is free-standing and has that mean ε, and the sunlight is AM1.5G. The sphere is far smaller than the wavelength, and a value for a range is a mean over photon energy.", "The lowest plasmon is taken as the first energy at which ε₁ rises through zero with an ε₂ under 2, or under 5 if that zero is sharp. The strongest peak of energy loss can lie far higher. Over 8 eV ε₁ often grazes zero, so the plasmon can be many eV wide, and another zero could have counted. Its energy hasn't been tested against measurement."], "caution": "Some of these results are doubtful; see the notes after them.", "values": {"unscreened_plasma_energy_of_free_electrons_eV": 3.46, "least_unscreened_plasma_energy_over_polarisations_eV": 1.55, "polarisation_of_plasmon_and_onset": "along c", "lowest_plasmon_eV": 18.07, "interband_onset_eV": null, "reflectance_percent": {"450 nm": 49, "550 nm": 52, "633 nm": 58, "650 nm": 58}, "permittivity_at_633_nm": {"ε1": -1.7, "ε2": 24}, "interband_ε2": {"0.5 eV": 32, "0.75 eV": 35, "1 eV": 26, "1.25 eV": 28, "1.5 eV": 29, "2 eV": 22, "3 eV": 13, "5 eV": 11}, "plasmonic_quality_−ε1/ε2_at_633_nm": 0.07, "colour_CIELAB": {"L*": 78, "a*": 1, "b*": 3, "C*": 4}, "sunlight_absorbed_by_an_opaque_piece_percent": 44, "daylight_through_a_10_nm_film_percent": 23, "width_of_hyperbolic_range_eV": 0.0, "absorption_of_a_small_sphere_in_water_um2_per_um3": {"400 to 700 nm": 14, "700 to 1350 nm": 4.2}, "mean_interband_ε2_from_800_to_2500_nm": 29}, "structure": {"cell": {"a": 7.765, "c": 3.648}, "sites": [["Hf", "3f", 0.4027, 0, 0], ["Hf", "3g", 0.7485, 0, 0.5], ["Pt", "1a", 0, 0, 0], ["Sb", "2d", "1/3", "2/3", 0.5]], "relaxed_in": "r²SCAN", "starting_structure": "a calculated one, made by putting other elements into a structure from the Materials Project or the Crystallography Open Database and relaxing it with the learned potential PET-OMat"}, "ground_state": {"method": "r²SCAN", "program": "dft", "energy_above_hull_meV_per_atom": 0, "magnetic_order": "none"}, "notes_on_the_results": {"notes": ["The free electrons' plasma energy is 3.46 eV (1.5 across c and 5.6 along c). The plasmon is given for light polarised along c, where the crystal conducts best. That polarisation's ε₁ first rises through zero at 1.16 eV, but with an ε₂ of 18 that is too damped to count as a plasmon. The lowest zero that is sharp, or has little loss, is the plasmon at 18.07 eV.", "Up to 8 eV, the mean ε₂ of the transitions between bands has local peaks of 32 at 1.6 eV and 12 at 4.8 eV. For light polarised along c, the ε₂ of the transitions between bands is already over 1 at 0.3 eV, the lowest energy that is looked at, so no onset is given. A clear window, in which it stays under 1 just above the plasmon, is looked for only where the plasmon lies under 5 eV.", "At 633 nm, by axis, ε is 0.86 + 22i across c and −6.8 + 27i along c. Depending on the polarisation, it reflects 55% across c and 63% along c, a contrast of 8 points.", "The absorption of a small sphere of it in water has no strong, clear peak between 0.5 and 5 eV, but rises to 47 μm² per μm³ by 5 eV. The sphere's plasmon needs ε₁ near −3.5 and a small ε₂.", "From 1.79 eV to 3.59 eV, ε₁ is negative for one polarisation and positive for another, and that is the widest of several such stretches. But to count as hyperbolic it has to be larger in size than ε₂ in both, and no such range is 0.05 eV wide. Within that stretch it comes nearest at 2.33 eV, where ε is 3.9 + 19i across c and −4.1 + 20i along c.", "Its free electrons move almost only along one direction. Such a metal often opens a gap by a Peierls distortion, which needs a larger cell or less symmetry than the relaxation allows."]}, "run_times": {"this_property": ["r²SCAN single point with independent-particle optics (9 atoms, 432 k-points, 194 bands, k·p interpolation between the k-points): 2.5 min on 4 vCPUs (AMD EPYC)."]}}